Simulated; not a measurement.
{"formula": "C25H32N2O7", "space_group": "P1", "property": "effective masses", "method": {"name": "r²SCAN+rVV10 without spin–orbit coupling or phonons, as the bare bands' conductivity masses, averaged over each edge's carriers at 300 K", "program": "The DFT code and BoltzTraP2 26.3.1"}, "notes": ["A carrier's mass is the harmonic mean over directions.", "The distance to the next band is the least at one k-point, among the states within 0.1 eV of the edge.", "A density-of-states mass gives the effective density of states at 300 K, and can lie under the conductivity mass where a band isn't parabolic.", "Values are capped at 50 mₑ. A heavier mass is only rough, and the interpolation's noise can make it far too light.", "Coordinates of k are in the reciprocal axes of the conventional cell.", "The remaining notes are on the crystal's structure and ground state.", "In a crystal of molecules, the gap in r²SCAN+rVV10 was typically 35 to 45% narrower than by G₀W₀ in our tests."], "caution": "Some of these results are doubtful; see the notes after them.", "values": {"electron_mass_mₑ": "over 50", "electron_masses_by_direction_mₑ": {"at 3° from a": 49, "at 7° from [01−1]": "over 50", "at 7° from [1−1−1]": "over 50"}, "electron_density_of_states_mass_mₑ": 17, "effective_density_of_conduction_states_at_300_K_per_cm3": 1.8e+21, "conduction_bottom_at": "zone-boundary point k = (0, 0.5, −0.5)", "distance_to_the_next_conduction_band_eV": 0.17, "hole_mass_mₑ": "over 50", "hole_masses_by_direction_mₑ": {"at 15° from the normal to the ab plane": "over 50", "at 5° from the normal to the ac plane": "over 50", "at 16° from a": "over 50"}, "hole_density_of_states_mass_mₑ": 17, "effective_density_of_valence_states_at_300_K_per_cm3": 1.8e+21, "valence_top_at": "zone-boundary point k = (0.5, 0.5, 0.5)", "distance_to_the_next_valence_band_eV": 0.11}, "structure": {"cell": {"a": 5.951, "b": 9.437, "c": 10.914, "alpha": 88.23, "beta": 74.24, "gamma": 77.4}, "sites": [["C", "1a", 0, 0, 0], ["C", "1a", 0.0095, 0.0626, 0.8684], ["C", "1a", 0.0316, 0.1254, 0.1894], ["C", "1a", 0.0454, 0.2751, 0.3649], ["C", "1a", 0.104, 0.6239, 0.9582], ["C", "1a", 0.2088, 0.4708, 0.9966], ["C", "1a", 0.233, 0.4178, 0.6711], ["C", "1a", 0.2613, 0.7946, 0.5684], ["C", "1a", 0.3002, 0.4757, 0.7803], ["C", "1a", 0.3166, 0.2508, 0.3282], ["C", "1a", 0.3044, 0.7428, 0.4446], ["C", "1a", 0.4313, 0.8542, 0.6023], ["C", "1a", 0.5164, 0.7505, 0.3529], ["C", "1a", 0.5586, 0.4922, 0.7436], ["C", "1a", 0.5555, 0.6925, 0.2206], ["C", "1a", 0.6017, 0.0743, 0.9756], ["C", "1a", 0.6411, 0.8638, 0.5109], ["C", "1a", 0.6838, 0.813, 0.3864], ["C", "1a", 0.7363, 0.8224, 0.9778], ["C", "1a", 0.7521, 0.9574, 0.04], ["C", "1a", 0.7736, 0.174, 0.9156], ["C", "1a", 0.8131, 0.2445, 0.0295], ["C", "1a", 0.8342, 0.6733, 0.0175], ["C", "1a", 0.9277, 0.4337, 0.3991], ["C", "1a", 0.952, 0.176, 0.4697], ["H", "1a", 0.0415, 0.0629, 0.4464], ["H", "1a", 0.0432, 0.4169, 0.6997], ["H", "1a", 0.0831, 0.4305, 0.0744], ["H", "1a", 0.1639, 0.1109, 0.832], ["H", "1a", 0.1525, 0.9198, 0.012], ["H", "1a", 0.0987, 0.7843, 0.6396], ["H", "1a", 0.1969, 0.7027, 0.9828], ["H", "1a", 0.1727, 0.6949, 0.4187], ["H", "1a", 0.2707, 0.4863, 0.589], ["H", "1a", 0.3376, 0.3074, 0.6452], ["H", "1a", 0.3757, 0.4673, 0.0216], ["H", "1a", 0.3713, 0.2829, 0.4091], ["H", "1a", 0.3803, 0.3176, 0.2483], ["H", "1a", 0.4009, 0.1366, 0.3047], ["H", "1a", 0.4046, 0.8893, 0.6997], ["H", "1a", 0.4315, 0.1335, 0.0363], ["H", "1a", 0.4402, 0.7684, 0.1729], ["H", "1a", 0.5048, 0.5871, 0.2232], ["H", "1a", 0.5794, 0.5784, 0.6753], ["H", "1a", 0.6116, 0.5207, 0.8262], ["H", "1a", 0.6768, 0.391, 0.6992], ["H", "1a", 0.6868, 0.955, 0.1434], ["H", "1a", 0.7086, 0.2521, 0.8515], ["H", "1a", 0.7469, 0.5942, 0.9886], ["H", "1a", 0.7744, 0.9094, 0.537], ["H", "1a", 0.7332, 0.4504, 0.4217], ["H", "1a", 0.7593, 0.1875, 0.4868], ["H", "1a", 0.8489, 0.8198, 0.3159], ["H", "1a", 0.9864, 0.2074, 0.5574], ["H", "1a", 0.9738, 0.4677, 0.482], ["H", "1a", 1.0019, 0.9837, 0.7996], ["H", "1a", 0.9857, 0.5023, 0.3196], ["O", "1a", 0.1402, 0.012, 0.2207], ["O", "1a", 0.1439, 0.613, 0.8243], ["O", "1a", 0.251, 0.3829, 0.885], ["O", "1a", 0.5514, 0.9953, 0.8777], ["O", "1a", 0.7239, 0.3657, 0.0747], ["O", "1a", 0.7998, 0.6761, 0.1511], ["O", "1a", 0.9669, 0.2531, 0.2498], ["N", "1a", 0.6257, 0.8448, 0.8914], ["N", "1a", 0.9646, 0.1336, 0.0759]], "relaxed_in": "r²SCAN+rVV10", "starting_structure": "a measured one from the Crystallography Open Database"}, "ground_state": {"method": "r²SCAN+rVV10", "program": "dft", "energy_above_hull_meV_per_atom": 208, "magnetic_order": "none"}, "notes_on_the_results": {"notes": ["Electrons, whose edge lies at the zone-boundary point k = (0, 0.5, −0.5): 49.4 mₑ at 3° from a, 280 at 7° from [01−1] and 450 at 7° from [1−1−1], with a harmonic mean of 120. Their density-of-states mass, with all bands and valleys, is 17.4 mₑ. At the edge's own wavevector, the next band lies 0.22 eV higher. Among the states within 0.1 eV of the edge, that vertical distance falls to about 0.17 eV.", "Holes, whose edge lies at the zone-boundary point k = (0.5, 0.5, 0.5): 51 mₑ at 15° from the normal to the ab plane, 83 at 5° from the normal to the ac plane and 180 at 16° from a, with a harmonic mean of 81. Their density-of-states mass, with all bands and valleys, is 17.3 mₑ. At the edge's own wavevector, the next band lies 0.16 eV lower. Among the states within 0.1 eV of the edge, that vertical distance falls to about 0.11 eV.", "HSE06 puts the valence top at zone-boundary point k = (0, 0.5, −0.5), so the holes' masses may differ from these.", "The remaining notes are on the crystal's structure and ground state.", "Its volume ends 6% smaller than in the measured structure from which it began. The calculation leaves out thermal and zero-point expansion."], "on_the_method": {"known_error": "We have no test on crystals of molecules or on bands as narrow as its electrons' and holes', whose masses depend strongly on the functional, and whose real carriers often hop as small polarons."}}, "run_times": {"this_property": ["r²SCAN+rVV10 single point with band energies, 4 runs (66 atoms, 20 k-points): from 30 s (bands at 40 k-points) to 2.8 min (bands at 320 k-points) on 16 vCPUs (AMD EPYC), summing to 6.7 min.", "BoltzTraP2, band interpolation and Boltzmann transport (66 atoms, 7 bands, 55 irreducible k-points): 3 s on 4 vCPUs (Intel Xeon).", "Together these used 1.8 vCPU-hours."]}}